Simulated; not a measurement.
{"formula": "Sc8Fe2Ag", "space_group": "Imm2", "property": "Bader charges", "method": {"name": "r²SCAN, with Bader's analysis of the density", "program": "our DFT code", "known_error": "In our tests on over 100 crystals, our DFT code's and VASP's mean charges of an element differed by 0.01 e in the median, and by about 0.3 e at most, in perchlorates, where our DFT code's match a calculation with all the electrons."}, "notes": ["Sites are numbered by element in the order of the structure's list, and are given only where an element's atoms differ by 0.05 e or more.", "A Bader charge is not an oxidation state: in a salt it's usually smaller, and in an alloy it also counts how the atoms share the space.", "Our own script averages the atoms' charges, and gives any maximum of the density on a bond between two like atoms of a non-metal or metalloid to those atoms.", "Electrons between the atoms, as in an electride, count as an atom's unless the density has a maximum there.", "The remaining notes are on the crystal's structure and ground state.", "r²SCAN puts the magnetic metals Cr, Fe and Co too low in energy beside many of their compounds, so one that has been made can seem unstable, most of all where that element is among its competing phases.", "r²SCAN can give a metal moments that are too large, or that the real one lacks, and can choose the wrong order."], "values": {"mean_charges_e": {"Sc": 1.17, "Fe": -3.23, "Ag": -2.93}, "charges_of_unlike_sites_e": {"Sc1": 1.17, "Sc2": 1.22, "Sc3": 1.27, "Sc4": 1.04, "Sc5": 1.18}, "mean_basin_volumes_Å3": {"Sc": 14.5, "Fe": 37.6, "Ag": 37.9}}, "structure": {"cell": {"a": 4.825, "b": 14.583, "c": 6.523}, "sites": [["Sc", "2a", 0, 0, 0], ["Sc", "2b", 0, 0.5, 0.2117], ["Sc", "4d", 0, 0.1619, 0.6269], ["Sc", "4d", 0, 0.2098, 0.0974], ["Sc", "4d", 0, 0.3876, 0.7822], ["Fe", "4d", 0, 0.3335, 0.4026], ["Ag", "2a", 0, 0, 0.4154]], "relaxed_in": "r²SCAN", "starting_structure": "a calculated one from the Alexandria database"}, "ground_state": {"method": "r²SCAN", "program": "our DFT code", "energy_above_hull_meV_per_atom": 82, "magnetic_order": "antiferromagnetic"}, "run_times": {"this_property": ["Our DFT code, r²SCAN single point with Bader charges (11 atoms, 432 k-points, spin-polarised): 3.2 min on 16 vCPUs (AMD EPYC)."]}}